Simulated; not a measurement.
{"formula": "Fe3Al2Si3O12", "space_group": "Cc", "property": "infrared spectrum", "method": {"name": "r²SCAN+U (U = 2.5 eV on Fe), from the harmonic vibrations at Γ and the Born charges, with those charges from Berry phases, and with the electronic permittivity in HSE06", "program": "dft", "known_error": "In our tests of r²SCAN on 200 measured infrared and Raman lines of 41 crystals, half of the frequencies were within 1.6% and nine in ten within 7%, soft ones worst, but no intensity was compared with a measurement; none of those tests was on a magnet."}, "notes": ["In our tests HSE06's electronic permittivity was 5% below the measured one in MnO, and 7 to 25% below PBEsol+U's in four oxides.", "By symmetry, the optical modes are 118A′ + 119A″, seen in both Raman and infrared spectra.", "Only a few kinds of bond are examined in naming a mode's motion, so it may also stretch others.", "The lines are at their harmonic, transverse frequencies. Stability away from Γ wasn't calculated. Intensities are areas, averaged over directions and for a mole of the formula as it's written. A relative one has the largest as 100. Brackets give the direction of the field that is absorbed. Only the main shares of the kinetic energy are given.", "The remaining notes are on the crystal's structure and ground state.", "The measured crystal that matches it was made under high pressure, and may be only metastable at normal pressure.", "In our tests on oxides, the gap in r²SCAN with a U missed measured ones by 0.5 eV on average, and was about as often too wide as too narrow.", "r²SCAN+U can choose the wrong magnetic order, or give one to a crystal that really has none.", "With a U, an order of the d orbitals can distort a crystal far more than it really does."], "caution": "Some of these results are doubtful; see the notes after them.", "structure": {"cell": {"a": 16.314, "b": 11.537, "c": 11.535, "beta": 134.99}, "sites": [["Fe", "4a", 0, 0.0018, 0], ["Fe", "4a", 0.0002, 0.4979, 0.2502], ["Fe", "4a", 0.123, 0.2524, 0.2493], ["Fe", "4a", 0.2464, 0.375, 0.6198], ["Fe", "4a", 0.2509, 0.1249, 0.125], ["Fe", "4a", 0.3731, 0.2479, 0.9995], ["Al", "4a", 0.2479, 0.0009, 0.373], ["Al", "4a", 0.2488, 0.4985, 0.8726], ["Al", "4a", 0.4965, 0.2512, 0.8723], ["Al", "4a", 0.499, 0.2497, 0.3744], ["Si", "4a", 0.123, 0.2495, 0.7472], ["Si", "4a", 0.2474, 0.125, 0.6235], ["Si", "4a", 0.2483, 0.375, 0.1239], ["Si", "4a", 0.373, 0.2504, 0.4973], ["Si", "4a", 0.4971, 0.0003, 0.9971], ["Si", "4a", 0.4969, 0.4997, 0.2469], ["O", "4a", 0.0324, 0.1994, 0.5598], ["O", "4a", 0.0327, 0.2982, 0.7548], ["O", "4a", 0.0447, 0.4024, 0.453], ["O", "4a", 0.0464, 0.0972, 0.8874], ["O", "4a", 0.0947, 0.0486, 0.2544], ["O", "4a", 0.0952, 0.4531, 0.1863], ["O", "4a", 0.1502, 0.2163, 0.4777], ["O", "4a", 0.1505, 0.2855, 0.076], ["O", "4a", 0.1983, 0.0338, 0.6712], ["O", "4a", 0.2003, 0.4657, 0.9779], ["O", "4a", 0.2125, 0.3471, 0.7864], ["O", "4a", 0.2144, 0.1526, 0.8874], ["O", "4a", 0.2813, 0.3477, 0.4532], ["O", "4a", 0.2829, 0.1527, 0.3581], ["O", "4a", 0.296, 0.0347, 0.5741], ["O", "4a", 0.2984, 0.4656, 0.2707], ["O", "4a", 0.3449, 0.2151, 0.7704], ["O", "4a", 0.3453, 0.2831, 0.173], ["O", "4a", 0.4001, 0.0489, 0.9914], ["O", "4a", 0.4002, 0.4488, 0.0601], ["O", "4a", 0.4467, 0.4026, 0.7862], ["O", "4a", 0.4489, 0.0975, 0.3583], ["O", "4a", 0.4637, 0.2025, 0.686], ["O", "4a", 0.4643, 0.2995, 0.4918]], "relaxed_in": "r²SCAN+U (U = 2.5 eV on Fe)", "starting_structure": "a measured one from the Crystallography Open Database"}, "values": {"infrared_active_lines": 237, "strongest_line_cm-1": 876, "its_intensity_km_per_mol": 1185, "total_intensity_km_per_mol": 14743, "highest_polar_longitudinal_frequency_cm-1": 1041, "lines": [{"frequency_cm-1": 103, "symmetry": "A″ (∥ b)", "relative_intensity": 5, "raman_active": true, "kinetic_energy": "Fe 87%"}, {"frequency_cm-1": 103, "symmetry": "A′ (⊥ b)", "relative_intensity": 4, "raman_active": true, "kinetic_energy": "Fe 88%"}, {"frequency_cm-1": 106, "symmetry": "A′ (⊥ b)", "relative_intensity": 5, "raman_active": true, "kinetic_energy": "Fe 88%"}, {"frequency_cm-1": 106, "symmetry": "A″ (∥ b)", "relative_intensity": 0, "raman_active": true, "kinetic_energy": "Fe 93%"}, {"frequency_cm-1": 108, "symmetry": "A′ (⊥ b)", "relative_intensity": 3, "raman_active": true, "kinetic_energy": "Fe 89%"}, {"frequency_cm-1": 108, "symmetry": "A″ (∥ b)", "relative_intensity": 1, "raman_active": true, "kinetic_energy": "Fe 91%"}, {"frequency_cm-1": 112, "symmetry": "A′ (⊥ b)", "relative_intensity": 0, "raman_active": true, "kinetic_energy": "Fe 97%"}, {"frequency_cm-1": 113, "symmetry": "A″ (∥ b)", "relative_intensity": 0, "raman_active": true, "kinetic_energy": "Fe 96%"}, {"frequency_cm-1": 113, "symmetry": "A′ (⊥ b)", "relative_intensity": 0, "raman_active": true, "kinetic_energy": "Fe 96%"}, {"frequency_cm-1": 118, "symmetry": "A″ (∥ b)", "relative_intensity": 1, "raman_active": true, "kinetic_energy": "Fe 95%"}, {"frequency_cm-1": 119, "symmetry": "A′ (⊥ b)", "relative_intensity": 3, "raman_active": true, "kinetic_energy": "Fe 92%"}, {"frequency_cm-1": 119, "symmetry": "A″ (∥ b)", "relative_intensity": 0, "raman_active": true, "kinetic_energy": "Fe 97%"}, {"frequency_cm-1": 124, "symmetry": "A″ (∥ b)", "relative_intensity": 5, "raman_active": true, "kinetic_energy": "Fe 86%"}, {"frequency_cm-1": 125, "symmetry": "A′ (⊥ b)", "relative_intensity": 6, "raman_active": true, "kinetic_energy": "Fe 85%"}, {"frequency_cm-1": 127, "symmetry": "A′ (⊥ b)", "relative_intensity": 11, "raman_active": true, "kinetic_energy": "Fe 77%"}, {"frequency_cm-1": 128, "symmetry": "A″ (∥ b)", "relative_intensity": 0, "raman_active": true, "kinetic_energy": "Fe 95%"}, {"frequency_cm-1": 130, "symmetry": "A′ (⊥ b)", "relative_intensity": 5, "raman_active": true, "kinetic_energy": "Fe 86%"}, {"frequency_cm-1": 132, "symmetry": "A″ (∥ b)", "relative_intensity": 6, "raman_active": true, "kinetic_energy": "Fe 85%"}, {"frequency_cm-1": 139, "symmetry": "A′ (⊥ b)", "relative_intensity": 0, "raman_active": true, "kinetic_energy": "Fe 87%"}, {"frequency_cm-1": 140, "symmetry": "A″ (∥ b)", "relative_intensity": 0, "raman_active": true, "kinetic_energy": "Fe 87%"}, {"frequency_cm-1": 140, "symmetry": "A′ (⊥ b)", "relative_intensity": 0, "raman_active": true, "kinetic_energy": "Fe 87%"}, {"frequency_cm-1": 142, "symmetry": "A″ (∥ b)", "relative_intensity": 0, "raman_active": true, "kinetic_energy": "O 57%, Fe 29%"}, {"frequency_cm-1": 153, "symmetry": "A″ (∥ b)", "relative_intensity": 1, "raman_active": true, "kinetic_energy": "O 49%, Fe 28%, Si 16%"}, {"frequency_cm-1": 154, "symmetry": "A′ (⊥ b)", "relative_intensity": 1, "raman_active": true, "kinetic_energy": "O 51%, Fe 22%, Si 18%"}, {"frequency_cm-1": 155, "symmetry": "A′ (⊥ b)", "relative_intensity": 2, "raman_active": true, "kinetic_energy": "O 53%, Si 21%, Fe 16%", "motion": "shifts SiO₄ groups"}, {"frequency_cm-1": 158, "symmetry": "A″ (∥ b)", "relative_intensity": 0, "raman_active": true, "kinetic_energy": "O 47%, Fe 41%"}, {"frequency_cm-1": 158, "symmetry": "A′ (⊥ b)", "relative_intensity": 0, "raman_active": true, "kinetic_energy": "Fe 45%, O 45%"}, {"frequency_cm-1": 158, "symmetry": "A″ (∥ b)", "relative_intensity": 0, "raman_active": true, "kinetic_energy": "Fe 53%, O 40%"}, {"frequency_cm-1": 164, "symmetry": "A′ (⊥ b)", "relative_intensity": 0, "raman_active": true, "kinetic_energy": "Fe 68%, O 18%"}, {"frequency_cm-1": 164, "symmetry": "A′ (⊥ b)", "relative_intensity": 0, "raman_active": true, "kinetic_energy": "Fe 68%, O 19%"}, {"frequency_cm-1": 175, "symmetry": "A″ (∥ b)", "relative_intensity": 0, "raman_active": true, "kinetic_energy": "Fe 45%, O 42%"}, {"frequency_cm-1": 176, "symmetry": "A′ (⊥ b)", "relative_intensity": 0, "raman_active": true, "kinetic_energy": "Fe 44%, O 43%"}, {"frequency_cm-1": 177, "symmetry": "A″ (∥ b)", "relative_intensity": 0, "raman_active": true, "kinetic_energy": "O 47%, Fe 38%"}, {"frequency_cm-1": 181, "symmetry": "A′ (⊥ b)", "relative_intensity": 0, "raman_active": true, "kinetic_energy": "Fe 78%"}, {"frequency_cm-1": 186, "symmetry": "A″ (∥ b)", "relative_intensity": 0, "raman_active": true, "kinetic_energy": "O 72%, Si 21%", "motion": "shifts SiO₄ groups"}, {"frequency_cm-1": 187, "symmetry": "A′ (⊥ b)", "relative_intensity": 0, "raman_active": true, "kinetic_energy": "O 72%, Si 21%", "motion": "shifts SiO₄ groups"}, {"frequency_cm-1": 187, "symmetry": "A″ (∥ b)", "relative_intensity": 0, "raman_active": true, "kinetic_energy": "O 72%, Si 21%", "motion": "shifts SiO₄ groups"}, {"frequency_cm-1": 194, "symmetry": "A′ (⊥ b)", "relative_intensity": 9, "raman_active": true, "kinetic_energy": "Fe 50%, O 33%"}, {"frequency_cm-1": 194, "symmetry": "A′ (⊥ b)", "relative_intensity": 9, "raman_active": true, "kinetic_energy": "Fe 50%, O 33%"}, {"frequency_cm-1": 195, "symmetry": "A″ (∥ b)", "relative_intensity": 9, "raman_active": true, "kinetic_energy": "Fe 49%, O 33%"}, {"frequency_cm-1": 211, "symmetry": "A″ (∥ b)", "relative_intensity": 0, "raman_active": true, "kinetic_energy": "O 55%, Si 23%, Al 17%"}, {"frequency_cm-1": 211, "symmetry": "A′ (⊥ b)", "relative_intensity": 0, "raman_active": true, "kinetic_energy": "O 54%, Si 24%, Al 17%"}, {"frequency_cm-1": 211, "symmetry": "A′ (⊥ b)", "relative_intensity": 0, "raman_active": true, "kinetic_energy": "O 55%, Si 23%, Al 17%"}, {"frequency_cm-1": 215, "symmetry": "A″ (∥ b)", "relative_intensity": 0, "raman_active": true, "kinetic_energy": "O 49%, Fe 20%, Si 18%"}, {"frequency_cm-1": 216, "symmetry": "A″ (∥ b)", "relative_intensity": 0, "raman_active": true, "kinetic_energy": "O 35%, Fe 31%, Al 17%"}, {"frequency_cm-1": 219, "symmetry": "A″ (∥ b)", "relative_intensity": 0, "raman_active": true, "kinetic_energy": "O 75%"}, {"frequency_cm-1": 219, "symmetry": "A′ (⊥ b)", "relative_intensity": 0, "raman_active": true, "kinetic_energy": "O 76%"}, {"frequency_cm-1": 220, "symmetry": "A″ (∥ b)", "relative_intensity": 0, "raman_active": true, "kinetic_energy": "O 60%, Fe 23%"}, {"frequency_cm-1": 233, "symmetry": "A″ (∥ b)", "relative_intensity": 0, "raman_active": true, "kinetic_energy": "Fe 59%, O 25%"}, {"frequency_cm-1": 234, "symmetry": "A″ (∥ b)", "relative_intensity": 0, "raman_active": true, "kinetic_energy": "Fe 54%, O 30%"}, {"frequency_cm-1": 234, "symmetry": "A″ (∥ b)", "relative_intensity": 3, "raman_active": true, "kinetic_energy": "Fe 44%, O 43%"}, {"frequency_cm-1": 235, "symmetry": "A′ (⊥ b)", "relative_intensity": 4, "raman_active": true, "kinetic_energy": "O 54%, Fe 32%"}, {"frequency_cm-1": 237, "symmetry": "A′ (⊥ b)", "relative_intensity": 5, "raman_active": true, "kinetic_energy": "O 66%, Fe 16%"}, {"frequency_cm-1": 240, "symmetry": "A″ (∥ b)", "relative_intensity": 0, "raman_active": true, "kinetic_energy": "Fe 68%, O 31%"}, {"frequency_cm-1": 242, "symmetry": "A″ (∥ b)", "relative_intensity": 0, "raman_active": true, "kinetic_energy": "Fe 84%"}, {"frequency_cm-1": 244, "symmetry": "A′ (⊥ b)", "relative_intensity": 0, "raman_active": true, "kinetic_energy": "Fe 72%, O 23%"}, {"frequency_cm-1": 246, "symmetry": "A″ (∥ b)", "relative_intensity": 1, "raman_active": true, "kinetic_energy": "Fe 70%, O 24%"}, {"frequency_cm-1": 254, "symmetry": "A′ (⊥ b)", "relative_intensity": 0, "raman_active": true, "kinetic_energy": "O 85%", "motion": "turns SiO₄ groups"}, {"frequency_cm-1": 256, "symmetry": "A″ (∥ b)", "relative_intensity": 0, "raman_active": true, "kinetic_energy": "O 81%", "motion": "turns SiO₄ groups"}, {"frequency_cm-1": 256, "symmetry": "A′ (⊥ b)", "relative_intensity": 0, "raman_active": true, "kinetic_energy": "O 84%", "motion": "turns SiO₄ groups"}, {"frequency_cm-1": 266, "symmetry": "A″ (∥ b)", "relative_intensity": 0, "raman_active": true, "kinetic_energy": "O 84%", "motion": "turns SiO₄ groups"}, {"frequency_cm-1": 266, "symmetry": "A′ (⊥ b)", "relative_intensity": 0, "raman_active": true, "kinetic_energy": "O 86%", "motion": "turns SiO₄ groups"}, {"frequency_cm-1": 267, "symmetry": "A″ (∥ b)", "relative_intensity": 0, "raman_active": true, "kinetic_energy": "O 85%", "motion": "turns SiO₄ groups"}, {"frequency_cm-1": 272, "symmetry": "A′ (⊥ b)", "relative_intensity": 0, "raman_active": true, "kinetic_energy": "O 55%, Al 25%, Si 16%"}, {"frequency_cm-1": 272, "symmetry": "A′ (⊥ b)", "relative_intensity": 0, "raman_active": true, "kinetic_energy": "O 56%, Al 23%, Si 16%"}, {"frequency_cm-1": 273, "symmetry": "A″ (∥ b)", "relative_intensity": 0, "raman_active": true, "kinetic_energy": "O 57%, Al 22%, Si 15%"}, {"frequency_cm-1": 285, "symmetry": "A′ (⊥ b)", "relative_intensity": 0, "raman_active": true, "kinetic_energy": "O 71%, Si 29%", "motion": "shifts SiO₄ groups"}, {"frequency_cm-1": 285, "symmetry": "A″ (∥ b)", "relative_intensity": 0, "raman_active": true, "kinetic_energy": "O 71%, Si 28%", "motion": "shifts SiO₄ groups"}, {"frequency_cm-1": 285, "symmetry": "A″ (∥ b)", "relative_intensity": 0, "raman_active": true, "kinetic_energy": "O 71%, Si 28%", "motion": "shifts SiO₄ groups"}, {"frequency_cm-1": 298, "symmetry": "A′ (⊥ b)", "relative_intensity": 0, "raman_active": true, "kinetic_energy": "O 88%", "motion": "turns SiO₄ groups"}, {"frequency_cm-1": 298, "symmetry": "A′ (⊥ b)", "relative_intensity": 0, "raman_active": true, "kinetic_energy": "O 87%", "motion": "turns SiO₄ groups"}, {"frequency_cm-1": 305, "symmetry": "A′ (⊥ b)", "relative_intensity": 0, "raman_active": true, "kinetic_energy": "O 73%", "motion": "shifts SiO₄ groups"}, {"frequency_cm-1": 306, "symmetry": "A″ (∥ b)", "relative_intensity": 0, "raman_active": true, "kinetic_energy": "O 54%, Al 42%"}, {"frequency_cm-1": 312, "symmetry": "A′ (⊥ b)", "relative_intensity": 11, "raman_active": true, "kinetic_energy": "O 54%, Si 22%, Fe 16%", "motion": "shifts SiO₄ groups"}, {"frequency_cm-1": 312, "symmetry": "A″ (∥ b)", "relative_intensity": 12, "raman_active": true, "kinetic_energy": "O 52%, Si 22%, Fe 17%", "motion": "shifts SiO₄ groups"}, {"frequency_cm-1": 313, "symmetry": "A′ (⊥ b)", "relative_intensity": 11, "raman_active": true, "kinetic_energy": "O 54%, Si 21%, Fe 18%", "motion": "shifts SiO₄ groups"}, {"frequency_cm-1": 314, "symmetry": "A″ (∥ b)", "relative_intensity": 0, "raman_active": true, "kinetic_energy": "O 67%, Si 32%", "motion": "shifts SiO₄ groups"}, {"frequency_cm-1": 315, "symmetry": "A′ (⊥ b)", "relative_intensity": 2, "raman_active": true, "kinetic_energy": "O 64%, Si 30%", "motion": "shifts SiO₄ groups"}, {"frequency_cm-1": 315, "symmetry": "A″ (∥ b)", "relative_intensity": 0, "raman_active": true, "kinetic_energy": "O 67%, Si 31%"}, {"frequency_cm-1": 319, "symmetry": "A′ (⊥ b)", "relative_intensity": 0, "raman_active": true, "kinetic_energy": "O 75%, Fe 16%"}, {"frequency_cm-1": 320, "symmetry": "A′ (⊥ b)", "relative_intensity": 0, "raman_active": true, "kinetic_energy": "O 74%, Fe 17%"}, {"frequency_cm-1": 326, "symmetry": "A″ (∥ b)", "relative_intensity": 0, "raman_active": true, "kinetic_energy": "O 54%, Al 28%, Si 17%"}, {"frequency_cm-1": 326, "symmetry": "A′ (⊥ b)", "relative_intensity": 0, "raman_active": true, "kinetic_energy": "O 55%, Al 27%, Si 17%"}, {"frequency_cm-1": 326, "symmetry": "A′ (⊥ b)", "relative_intensity": 0, "raman_active": true, "kinetic_energy": "O 53%, Al 30%, Si 16%"}, {"frequency_cm-1": 331, "symmetry": "A′ (⊥ b)", "relative_intensity": 0, "raman_active": true, "kinetic_energy": "O 69%, Al 18%"}, {"frequency_cm-1": 331, "symmetry": "A″ (∥ b)", "relative_intensity": 0, "raman_active": true, "kinetic_energy": "O 67%, Al 20%"}, {"frequency_cm-1": 331, "symmetry": "A′ (⊥ b)", "relative_intensity": 0, "raman_active": true, "kinetic_energy": "O 68%, Al 21%"}, {"frequency_cm-1": 335, "symmetry": "A′ (⊥ b)", "relative_intensity": 0, "raman_active": true, "kinetic_energy": "O 97%", "motion": "turns SiO₄ groups"}, {"frequency_cm-1": 338, "symmetry": "A″ (∥ b)", "relative_intensity": 0, "raman_active": true, "kinetic_energy": "O 74%, Al 20%"}, {"frequency_cm-1": 339, "symmetry": "A″ (∥ b)", "relative_intensity": 0, "raman_active": true, "kinetic_energy": "O 73%, Al 23%"}, {"frequency_cm-1": 340, "symmetry": "A″ (∥ b)", "relative_intensity": 7, "raman_active": true, "kinetic_energy": "O 81%", "motion": "turns SiO₄ groups"}, {"frequency_cm-1": 341, "symmetry": "A′ (⊥ b)", "relative_intensity": 8, "raman_active": true, "kinetic_energy": "O 81%", "motion": "turns SiO₄ groups"}, {"frequency_cm-1": 342, "symmetry": "A′ (⊥ b)", "relative_intensity": 8, "raman_active": true, "kinetic_energy": "O 81%", "motion": "turns SiO₄ groups"}, {"frequency_cm-1": 345, "symmetry": "A″ (∥ b)", "relative_intensity": 0, "raman_active": true, "kinetic_energy": "O 84%", "motion": "turns SiO₄ groups"}, {"frequency_cm-1": 346, "symmetry": "A″ (∥ b)", "relative_intensity": 0, "raman_active": true, "kinetic_energy": "O 85%", "motion": "turns SiO₄ groups"}, {"frequency_cm-1": 346, "symmetry": "A″ (∥ b)", "relative_intensity": 0, "raman_active": true, "kinetic_energy": "O 86%", "motion": "turns SiO₄ groups"}, {"frequency_cm-1": 346, "symmetry": "A′ (⊥ b)", "relative_intensity": 0, "raman_active": true, "kinetic_energy": "O 84%", "motion": "turns SiO₄ groups"}, {"frequency_cm-1": 347, "symmetry": "A′ (⊥ b)", "relative_intensity": 2, "raman_active": true, "kinetic_energy": "O 84%", "motion": "turns SiO₄ groups"}, {"frequency_cm-1": 347, "symmetry": "A″ (∥ b)", "relative_intensity": 1, "raman_active": true, "kinetic_energy": "O 82%", "motion": "turns SiO₄ groups"}, {"frequency_cm-1": 364, "symmetry": "A″ (∥ b)", "relative_intensity": 0, "raman_active": true, "kinetic_energy": "O 58%, Si 33%", "motion": "shifts SiO₄ groups"}, {"frequency_cm-1": 365, "symmetry": "A″ (∥ b)", "relative_intensity": 0, "raman_active": true, "kinetic_energy": "O 64%, Si 29%", "motion": "shifts SiO₄ groups"}, {"frequency_cm-1": 366, "symmetry": "A″ (∥ b)", "relative_intensity": 0, "raman_active": true, "kinetic_energy": "O 65%, Si 29%", "motion": "shifts SiO₄ groups"}, {"frequency_cm-1": 366, "symmetry": "A′ (⊥ b)", "relative_intensity": 3, "raman_active": true, "kinetic_energy": "O 63%, Si 33%", "motion": "shifts SiO₄ groups"}, {"frequency_cm-1": 367, "symmetry": "A″ (∥ b)", "relative_intensity": 1, "raman_active": true, "kinetic_energy": "O 73%"}, {"frequency_cm-1": 367, "symmetry": "A′ (⊥ b)", "relative_intensity": 9, "raman_active": true, "kinetic_energy": "O 80%"}, {"frequency_cm-1": 368, "symmetry": "A″ (∥ b)", "relative_intensity": 0, "raman_active": true, "kinetic_energy": "O 71%, Si 17%"}, {"frequency_cm-1": 369, "symmetry": "A′ (⊥ b)", "relative_intensity": 5, "raman_active": true, "kinetic_energy": "O 86%"}, {"frequency_cm-1": 371, "symmetry": "A″ (∥ b)", "relative_intensity": 27, "raman_active": true, "kinetic_energy": "O 67%, Al 24%"}, {"frequency_cm-1": 371, "symmetry": "A′ (⊥ b)", "relative_intensity": 24, "raman_active": true, "kinetic_energy": "O 72%, Al 21%"}, {"frequency_cm-1": 375, "symmetry": "A′ (⊥ b)", "relative_intensity": 30, "raman_active": true, "kinetic_energy": "O 67%, Al 25%"}, {"frequency_cm-1": 375, "symmetry": "A″ (∥ b)", "relative_intensity": 0, "raman_active": true, "kinetic_energy": "O 92%", "motion": "turns SiO₄ groups"}, {"frequency_cm-1": 376, "symmetry": "A′ (⊥ b)", "relative_intensity": 13, "raman_active": true, "kinetic_energy": "O 82%", "motion": "turns SiO₄ groups"}, {"frequency_cm-1": 377, "symmetry": "A″ (∥ b)", "relative_intensity": 13, "raman_active": true, "kinetic_energy": "O 81%", "motion": "turns SiO₄ groups"}, {"frequency_cm-1": 392, "symmetry": "A″ (∥ b)", "relative_intensity": 0, "raman_active": true, "kinetic_energy": "O 87%", "motion": "bends SiO₄ groups"}, {"frequency_cm-1": 397, "symmetry": "A″ (∥ b)", "relative_intensity": 0, "raman_active": true, "kinetic_energy": "O 64%, Al 24%"}, {"frequency_cm-1": 397, "symmetry": "A′ (⊥ b)", "relative_intensity": 0, "raman_active": true, "kinetic_energy": "O 64%, Al 24%"}, {"frequency_cm-1": 397, "symmetry": "A′ (⊥ b)", "relative_intensity": 0, "raman_active": true, "kinetic_energy": "O 64%, Al 24%"}, {"frequency_cm-1": 412, "symmetry": "A′ (⊥ b)", "relative_intensity": 0, "raman_active": true, "kinetic_energy": "O 42%, Al 41%, Si 15%"}, {"frequency_cm-1": 412, "symmetry": "A″ (∥ b)", "relative_intensity": 0, "raman_active": true, "kinetic_energy": "O 42%, Al 42%, Si 15%"}, {"frequency_cm-1": 412, "symmetry": "A′ (⊥ b)", "relative_intensity": 0, "raman_active": true, "kinetic_energy": "O 43%, Al 41%, Si 15%"}, {"frequency_cm-1": 423, "symmetry": "A″ (∥ b)", "relative_intensity": 0, "raman_active": true, "kinetic_energy": "Al 50%, O 49%"}, {"frequency_cm-1": 423, "symmetry": "A″ (∥ b)", "relative_intensity": 0, "raman_active": true, "kinetic_energy": "Al 50%, O 49%"}, {"frequency_cm-1": 425, "symmetry": "A′ (⊥ b)", "relative_intensity": 0, "raman_active": true, "kinetic_energy": "O 82%", "motion": "bends SiO₄ groups"}, {"frequency_cm-1": 444, "symmetry": "A″ (∥ b)", "relative_intensity": 0, "raman_active": true, "kinetic_energy": "O 59%, Al 36%"}, {"frequency_cm-1": 444, "symmetry": "A′ (⊥ b)", "relative_intensity": 3, "raman_active": true, "kinetic_energy": "O 56%, Al 40%"}, {"frequency_cm-1": 445, "symmetry": "A″ (∥ b)", "relative_intensity": 0, "raman_active": true, "kinetic_energy": "O 69%, Al 23%", "motion": "bends SiO₄ groups"}, {"frequency_cm-1": 445, "symmetry": "A′ (⊥ b)", "relative_intensity": 17, "raman_active": true, "kinetic_energy": "O 51%, Al 45%"}, {"frequency_cm-1": 445, "symmetry": "A′ (⊥ b)", "relative_intensity": 49, "raman_active": true, "kinetic_energy": "Al 53%, O 42%"}, {"frequency_cm-1": 446, "symmetry": "A″ (∥ b)", "relative_intensity": 66, "raman_active": true, "kinetic_energy": "Al 57%, O 38%"}, {"frequency_cm-1": 446, "symmetry": "A′ (⊥ b)", "relative_intensity": 68, "raman_active": true, "kinetic_energy": "Al 58%, O 37%"}, {"frequency_cm-1": 458, "symmetry": "A″ (∥ b)", "relative_intensity": 7, "raman_active": true, "kinetic_energy": "O 90%", "motion": "bends SiO₄ groups"}, {"frequency_cm-1": 459, "symmetry": "A′ (⊥ b)", "relative_intensity": 4, "raman_active": true, "kinetic_energy": "O 90%", "motion": "bends SiO₄ groups"}, {"frequency_cm-1": 459, "symmetry": "A″ (∥ b)", "relative_intensity": 0, "raman_active": true, "kinetic_energy": "O 89%", "motion": "bends SiO₄ groups"}, {"frequency_cm-1": 461, "symmetry": "A′ (⊥ b)", "relative_intensity": 34, "raman_active": true, "kinetic_energy": "O 86%", "motion": "bends SiO₄ groups"}, {"frequency_cm-1": 461, "symmetry": "A″ (∥ b)", "relative_intensity": 29, "raman_active": true, "kinetic_energy": "O 87%", "motion": "bends SiO₄ groups"}, {"frequency_cm-1": 461, "symmetry": "A′ (⊥ b)", "relative_intensity": 32, "raman_active": true, "kinetic_energy": "O 87%", "motion": "bends SiO₄ groups"}, {"frequency_cm-1": 471, "symmetry": "A″ (∥ b)", "relative_intensity": 0, "raman_active": true, "kinetic_energy": "O 83%, Si 15%", "motion": "bends SiO₄ groups"}, {"frequency_cm-1": 471, "symmetry": "A″ (∥ b)", "relative_intensity": 0, "raman_active": true, "kinetic_energy": "O 84%, Si 16%", "motion": "bends SiO₄ groups"}, {"frequency_cm-1": 471, "symmetry": "A′ (⊥ b)", "relative_intensity": 0, "raman_active": true, "kinetic_energy": "O 84%, Si 16%", "motion": "bends SiO₄ groups"}, {"frequency_cm-1": 481, "symmetry": "A″ (∥ b)", "relative_intensity": 0, "raman_active": true, "kinetic_energy": "O 55%, Al 40%", "motion": "stretches Al–O"}, {"frequency_cm-1": 482, "symmetry": "A″ (∥ b)", "relative_intensity": 0, "raman_active": true, "kinetic_energy": "O 55%, Al 40%", "motion": "stretches Al–O"}, {"frequency_cm-1": 486, "symmetry": "A″ (∥ b)", "relative_intensity": 0, "raman_active": true, "kinetic_energy": "Al 70%, O 28%", "motion": "stretches Al–O"}, {"frequency_cm-1": 486, "symmetry": "A′ (⊥ b)", "relative_intensity": 0, "raman_active": true, "kinetic_energy": "O 59%, Al 35%"}, {"frequency_cm-1": 486, "symmetry": "A″ (∥ b)", "relative_intensity": 0, "raman_active": true, "kinetic_energy": "O 58%, Al 36%"}, {"frequency_cm-1": 487, "symmetry": "A′ (⊥ b)", "relative_intensity": 0, "raman_active": true, "kinetic_energy": "O 56%, Al 41%", "motion": "stretches Al–O"}, {"frequency_cm-1": 492, "symmetry": "A″ (∥ b)", "relative_intensity": 0, "raman_active": true, "kinetic_energy": "O 71%, Si 27%", "motion": "bends SiO₄ groups"}, {"frequency_cm-1": 493, "symmetry": "A″ (∥ b)", "relative_intensity": 0, "raman_active": true, "kinetic_energy": "O 70%, Si 25%", "motion": "bends SiO₄ groups"}, {"frequency_cm-1": 493, "symmetry": "A′ (⊥ b)", "relative_intensity": 0, "raman_active": true, "kinetic_energy": "O 70%, Si 24%", "motion": "bends SiO₄ groups"}, {"frequency_cm-1": 497, "symmetry": "A″ (∥ b)", "relative_intensity": 0, "raman_active": true, "kinetic_energy": "O 77%, Si 22%", "motion": "bends SiO₄ groups"}, {"frequency_cm-1": 497, "symmetry": "A′ (⊥ b)", "relative_intensity": 0, "raman_active": true, "kinetic_energy": "O 77%, Si 22%", "motion": "bends SiO₄ groups"}, {"frequency_cm-1": 497, "symmetry": "A″ (∥ b)", "relative_intensity": 0, "raman_active": true, "kinetic_energy": "O 77%, Si 22%", "motion": "bends SiO₄ groups"}, {"frequency_cm-1": 510, "symmetry": "A′ (⊥ b)", "relative_intensity": 0, "raman_active": true, "kinetic_energy": "O 60%, Al 33%"}, {"frequency_cm-1": 510, "symmetry": "A′ (⊥ b)", "relative_intensity": 0, "raman_active": true, "kinetic_energy": "O 59%, Al 33%"}, {"frequency_cm-1": 510, "symmetry": "A″ (∥ b)", "relative_intensity": 0, "raman_active": true, "kinetic_energy": "O 59%, Al 33%"}, {"frequency_cm-1": 518, "symmetry": "A′ (⊥ b)", "relative_intensity": 0, "raman_active": true, "kinetic_energy": "O 98%", "motion": "bends SiO₄ groups"}, {"frequency_cm-1": 519, "symmetry": "A′ (⊥ b)", "relative_intensity": 0, "raman_active": true, "kinetic_energy": "O 97%", "motion": "bends SiO₄ groups"}, {"frequency_cm-1": 528, "symmetry": "A′ (⊥ b)", "relative_intensity": 3, "raman_active": true, "kinetic_energy": "O 45%, Al 33%, Si 22%", "motion": "stretches Al–O"}, {"frequency_cm-1": 528, "symmetry": "A″ (∥ b)", "relative_intensity": 3, "raman_active": true, "kinetic_energy": "O 45%, Al 33%, Si 22%", "motion": "stretches Al–O"}, {"frequency_cm-1": 528, "symmetry": "A′ (⊥ b)", "relative_intensity": 3, "raman_active": true, "kinetic_energy": "O 45%, Al 33%, Si 22%", "motion": "stretches Al–O"}, {"frequency_cm-1": 540, "symmetry": "A″ (∥ b)", "relative_intensity": 0, "raman_active": true, "kinetic_energy": "O 82%", "motion": "bends SiO₄ groups"}, {"frequency_cm-1": 540, "symmetry": "A″ (∥ b)", "relative_intensity": 0, "raman_active": true, "kinetic_energy": "O 82%", "motion": "bends SiO₄ groups"}, {"frequency_cm-1": 550, "symmetry": "A′ (⊥ b)", "relative_intensity": 0, "raman_active": true, "kinetic_energy": "O 100%", "motion": "bends SiO₄ groups"}, {"frequency_cm-1": 556, "symmetry": "A″ (∥ b)", "relative_intensity": 0, "raman_active": true, "kinetic_energy": "O 89%", "motion": "bends SiO₄ groups"}, {"frequency_cm-1": 556, "symmetry": "A′ (⊥ b)", "relative_intensity": 0, "raman_active": true, "kinetic_energy": "O 89%", "motion": "bends SiO₄ groups"}, {"frequency_cm-1": 556, "symmetry": "A″ (∥ b)", "relative_intensity": 0, "raman_active": true, "kinetic_energy": "O 89%", "motion": "bends SiO₄ groups"}, {"frequency_cm-1": 561, "symmetry": "A′ (⊥ b)", "relative_intensity": 1, "raman_active": true, "kinetic_energy": "O 63%, Si 33%", "motion": "bends SiO₄ groups"}, {"frequency_cm-1": 564, "symmetry": "A′ (⊥ b)", "relative_intensity": 19, "raman_active": true, "kinetic_energy": "O 47%, Al 35%, Si 17%", "motion": "bends SiO₄ groups"}, {"frequency_cm-1": 565, "symmetry": "A″ (∥ b)", "relative_intensity": 19, "raman_active": true, "kinetic_energy": "O 46%, Al 36%, Si 17%", "motion": "bends SiO₄ groups"}, {"frequency_cm-1": 565, "symmetry": "A′ (⊥ b)", "relative_intensity": 18, "raman_active": true, "kinetic_energy": "O 48%, Al 34%, Si 18%", "motion": "bends SiO₄ groups"}, {"frequency_cm-1": 578, "symmetry": "A″ (∥ b)", "relative_intensity": 0, "raman_active": true, "kinetic_energy": "O 90%", "motion": "bends SiO₄ groups"}, {"frequency_cm-1": 578, "symmetry": "A′ (⊥ b)", "relative_intensity": 0, "raman_active": true, "kinetic_energy": "O 90%", "motion": "bends SiO₄ groups"}, {"frequency_cm-1": 578, "symmetry": "A″ (∥ b)", "relative_intensity": 0, "raman_active": true, "kinetic_energy": "O 90%", "motion": "bends SiO₄ groups"}, {"frequency_cm-1": 588, "symmetry": "A′ (⊥ b)", "relative_intensity": 0, "raman_active": true, "kinetic_energy": "O 73%, Si 25%", "motion": "bends SiO₄ groups"}, {"frequency_cm-1": 589, "symmetry": "A′ (⊥ b)", "relative_intensity": 0, "raman_active": true, "kinetic_energy": "O 73%, Si 26%", "motion": "bends SiO₄ groups"}, {"frequency_cm-1": 610, "symmetry": "A″ (∥ b)", "relative_intensity": 0, "raman_active": true, "kinetic_energy": "O 68%, Al 20%", "motion": "bends SiO₄ groups"}, {"frequency_cm-1": 610, "symmetry": "A′ (⊥ b)", "relative_intensity": 0, "raman_active": true, "kinetic_energy": "O 67%, Al 20%", "motion": "bends SiO₄ groups"}, {"frequency_cm-1": 611, "symmetry": "A′ (⊥ b)", "relative_intensity": 0, "raman_active": true, "kinetic_energy": "O 67%, Al 21%", "motion": "bends SiO₄ groups"}, {"frequency_cm-1": 621, "symmetry": "A′ (⊥ b)", "relative_intensity": 0, "raman_active": true, "kinetic_energy": "O 66%, Al 23%", "motion": "bends SiO₄ groups"}, {"frequency_cm-1": 621, "symmetry": "A″ (∥ b)", "relative_intensity": 0, "raman_active": true, "kinetic_energy": "O 66%, Al 23%", "motion": "bends SiO₄ groups"}, {"frequency_cm-1": 622, "symmetry": "A′ (⊥ b)", "relative_intensity": 0, "raman_active": true, "kinetic_energy": "O 63%, Al 28%", "motion": "bends SiO₄ groups"}, {"frequency_cm-1": 623, "symmetry": "A″ (∥ b)", "relative_intensity": 0, "raman_active": true, "kinetic_energy": "O 77%, Si 19%", "motion": "bends SiO₄ groups"}, {"frequency_cm-1": 625, "symmetry": "A″ (∥ b)", "relative_intensity": 0, "raman_active": true, "kinetic_energy": "O 78%, Si 18%", "motion": "bends SiO₄ groups"}, {"frequency_cm-1": 625, "symmetry": "A′ (⊥ b)", "relative_intensity": 0, "raman_active": true, "kinetic_energy": "O 76%, Si 17%", "motion": "bends SiO₄ groups"}, {"frequency_cm-1": 631, "symmetry": "A′ (⊥ b)", "relative_intensity": 2, "raman_active": true, "kinetic_energy": "O 58%, Si 22%, Al 18%", "motion": "bends SiO₄ groups"}, {"frequency_cm-1": 632, "symmetry": "A″ (∥ b)", "relative_intensity": 2, "raman_active": true, "kinetic_energy": "O 59%, Si 22%, Al 18%", "motion": "bends SiO₄ groups"}, {"frequency_cm-1": 632, "symmetry": "A′ (⊥ b)", "relative_intensity": 2, "raman_active": true, "kinetic_energy": "O 59%, Si 22%, Al 18%", "motion": "bends SiO₄ groups"}, {"frequency_cm-1": 634, "symmetry": "A″ (∥ b)", "relative_intensity": 0, "raman_active": true, "kinetic_energy": "O 60%, Si 20%, Al 20%", "motion": "bends SiO₄ groups"}, {"frequency_cm-1": 634, "symmetry": "A″ (∥ b)", "relative_intensity": 0, "raman_active": true, "kinetic_energy": "O 61%, Si 20%, Al 19%", "motion": "bends SiO₄ groups"}, {"frequency_cm-1": 690, "symmetry": "A″ (∥ b)", "relative_intensity": 0, "raman_active": true, "kinetic_energy": "O 66%, Al 25%", "motion": "bends SiO₄ groups"}, {"frequency_cm-1": 857, "symmetry": "A″ (∥ b)", "relative_intensity": 0, "raman_active": true, "kinetic_energy": "O 65%, Si 35%", "motion": "stretches Si–O antisymmetrically"}, {"frequency_cm-1": 858, "symmetry": "A′ (⊥ b)", "relative_intensity": 1, "raman_active": true, "kinetic_energy": "O 66%, Si 34%", "motion": "stretches Si–O antisymmetrically"}, {"frequency_cm-1": 858, "symmetry": "A″ (∥ b)", "relative_intensity": 0, "raman_active": true, "kinetic_energy": "O 64%, Si 36%", "motion": "stretches Si–O antisymmetrically"}, {"frequency_cm-1": 859, "symmetry": "A′ (⊥ b)", "relative_intensity": 2, "raman_active": true, "kinetic_energy": "O 98%", "motion": "stretches Si–O symmetrically"}, {"frequency_cm-1": 859, "symmetry": "A′ (⊥ b)", "relative_intensity": 0, "raman_active": true, "kinetic_energy": "O 99%", "motion": "stretches Si–O symmetrically"}, {"frequency_cm-1": 869, "symmetry": "A″ (∥ b)", "relative_intensity": 0, "raman_active": true, "kinetic_energy": "O 60%, Si 40%", "motion": "stretches Si–O antisymmetrically"}, {"frequency_cm-1": 869, "symmetry": "A′ (⊥ b)", "relative_intensity": 0, "raman_active": true, "kinetic_energy": "O 61%, Si 38%", "motion": "stretches Si–O antisymmetrically"}, {"frequency_cm-1": 870, "symmetry": "A″ (∥ b)", "relative_intensity": 0, "raman_active": true, "kinetic_energy": "O 59%, Si 41%", "motion": "stretches Si–O antisymmetrically"}, {"frequency_cm-1": 871, "symmetry": "A″ (∥ b)", "relative_intensity": 0, "raman_active": true, "kinetic_energy": "O 78%, Si 21%", "motion": "stretches Si–O"}, {"frequency_cm-1": 871, "symmetry": "A′ (⊥ b)", "relative_intensity": 0, "raman_active": true, "kinetic_energy": "O 79%, Si 19%", "motion": "stretches Si–O"}, {"frequency_cm-1": 871, "symmetry": "A′ (⊥ b)", "relative_intensity": 0, "raman_active": true, "kinetic_energy": "O 78%, Si 21%", "motion": "stretches Si–O"}, {"frequency_cm-1": 876, "symmetry": "A″ (∥ b)", "relative_intensity": 92, "raman_active": true, "kinetic_energy": "O 65%, Si 35%", "motion": "stretches Si–O antisymmetrically"}, {"frequency_cm-1": 876, "symmetry": "A′ (⊥ b)", "relative_intensity": 79, "raman_active": true, "kinetic_energy": "O 69%, Si 31%", "motion": "stretches Si–O antisymmetrically"}, {"frequency_cm-1": 876, "symmetry": "A′ (⊥ b)", "relative_intensity": 100, "raman_active": true, "kinetic_energy": "O 63%, Si 36%", "motion": "stretches Si–O antisymmetrically"}, {"frequency_cm-1": 877, "symmetry": "A″ (∥ b)", "relative_intensity": 2, "raman_active": true, "kinetic_energy": "O 92%", "motion": "stretches Si–O"}, {"frequency_cm-1": 878, "symmetry": "A′ (⊥ b)", "relative_intensity": 31, "raman_active": true, "kinetic_energy": "O 84%, Si 16%", "motion": "stretches Si–O"}, {"frequency_cm-1": 878, "symmetry": "A″ (∥ b)", "relative_intensity": 9, "raman_active": true, "kinetic_energy": "O 90%", "motion": "stretches Si–O"}, {"frequency_cm-1": 897, "symmetry": "A″ (∥ b)", "relative_intensity": 0, "raman_active": true, "kinetic_energy": "O 92%", "motion": "stretches Si–O symmetrically"}, {"frequency_cm-1": 897, "symmetry": "A″ (∥ b)", "relative_intensity": 0, "raman_active": true, "kinetic_energy": "O 93%", "motion": "stretches Si–O symmetrically"}, {"frequency_cm-1": 899, "symmetry": "A′ (⊥ b)", "relative_intensity": 28, "raman_active": true, "kinetic_energy": "O 63%, Si 37%", "motion": "stretches Si–O antisymmetrically"}, {"frequency_cm-1": 899, "symmetry": "A″ (∥ b)", "relative_intensity": 31, "raman_active": true, "kinetic_energy": "O 63%, Si 37%", "motion": "stretches Si–O antisymmetrically"}, {"frequency_cm-1": 899, "symmetry": "A′ (⊥ b)", "relative_intensity": 30, "raman_active": true, "kinetic_energy": "O 63%, Si 37%", "motion": "stretches Si–O antisymmetrically"}, {"frequency_cm-1": 901, "symmetry": "A″ (∥ b)", "relative_intensity": 0, "raman_active": true, "kinetic_energy": "O 79%, Si 20%", "motion": "stretches Si–O"}, {"frequency_cm-1": 902, "symmetry": "A′ (⊥ b)", "relative_intensity": 2, "raman_active": true, "kinetic_energy": "O 60%, Si 39%", "motion": "stretches Si–O antisymmetrically"}, {"frequency_cm-1": 902, "symmetry": "A″ (∥ b)", "relative_intensity": 0, "raman_active": true, "kinetic_energy": "O 78%, Si 21%", "motion": "stretches Si–O"}, {"frequency_cm-1": 903, "symmetry": "A″ (∥ b)", "relative_intensity": 0, "raman_active": true, "kinetic_energy": "O 61%, Si 38%", "motion": "stretches Si–O antisymmetrically"}, {"frequency_cm-1": 908, "symmetry": "A′ (⊥ b)", "relative_intensity": 0, "raman_active": true, "kinetic_energy": "O 68%, Si 29%", "motion": "stretches Si–O"}, {"frequency_cm-1": 909, "symmetry": "A″ (∥ b)", "relative_intensity": 0, "raman_active": true, "kinetic_energy": "O 67%, Si 30%", "motion": "stretches Si–O"}, {"frequency_cm-1": 909, "symmetry": "A′ (⊥ b)", "relative_intensity": 0, "raman_active": true, "kinetic_energy": "O 67%, Si 30%", "motion": "stretches Si–O antisymmetrically"}, {"frequency_cm-1": 914, "symmetry": "A′ (⊥ b)", "relative_intensity": 0, "raman_active": true, "kinetic_energy": "O 99%", "motion": "stretches Si–O symmetrically"}, {"frequency_cm-1": 937, "symmetry": "A′ (⊥ b)", "relative_intensity": 0, "raman_active": true, "kinetic_energy": "O 66%, Si 34%", "motion": "stretches Si–O antisymmetrically"}, {"frequency_cm-1": 937, "symmetry": "A′ (⊥ b)", "relative_intensity": 0, "raman_active": true, "kinetic_energy": "O 65%, Si 34%", "motion": "stretches Si–O antisymmetrically"}, {"frequency_cm-1": 937, "symmetry": "A″ (∥ b)", "relative_intensity": 0, "raman_active": true, "kinetic_energy": "O 69%, Si 30%", "motion": "stretches Si–O antisymmetrically"}, {"frequency_cm-1": 938, "symmetry": "A′ (⊥ b)", "relative_intensity": 0, "raman_active": true, "kinetic_energy": "O 59%, Si 41%", "motion": "stretches Si–O antisymmetrically"}, {"frequency_cm-1": 938, "symmetry": "A″ (∥ b)", "relative_intensity": 0, "raman_active": true, "kinetic_energy": "O 58%, Si 42%", "motion": "stretches Si–O antisymmetrically"}, {"frequency_cm-1": 938, "symmetry": "A″ (∥ b)", "relative_intensity": 0, "raman_active": true, "kinetic_energy": "O 58%, Si 42%", "motion": "stretches Si–O antisymmetrically"}, {"frequency_cm-1": 938, "symmetry": "A′ (⊥ b)", "relative_intensity": 0, "raman_active": true, "kinetic_energy": "O 61%, Si 38%", "motion": "stretches Si–O antisymmetrically"}, {"frequency_cm-1": 956, "symmetry": "A′ (⊥ b)", "relative_intensity": 10, "raman_active": true, "kinetic_energy": "O 68%, Si 32%", "motion": "stretches Si–O antisymmetrically"}, {"frequency_cm-1": 957, "symmetry": "A″ (∥ b)", "relative_intensity": 7, "raman_active": true, "kinetic_energy": "O 68%, Si 31%", "motion": "stretches Si–O antisymmetrically"}, {"frequency_cm-1": 958, "symmetry": "A″ (∥ b)", "relative_intensity": 0, "raman_active": true, "kinetic_energy": "O 69%, Si 31%", "motion": "stretches Si–O antisymmetrically"}, {"frequency_cm-1": 963, "symmetry": "A′ (⊥ b)", "relative_intensity": 50, "raman_active": true, "kinetic_energy": "O 62%, Si 38%", "motion": "stretches Si–O antisymmetrically"}, {"frequency_cm-1": 963, "symmetry": "A″ (∥ b)", "relative_intensity": 43, "raman_active": true, "kinetic_energy": "O 63%, Si 37%", "motion": "stretches Si–O antisymmetrically"}, {"frequency_cm-1": 964, "symmetry": "A′ (⊥ b)", "relative_intensity": 42, "raman_active": true, "kinetic_energy": "O 63%, Si 37%", "motion": "stretches Si–O antisymmetrically"}, {"frequency_cm-1": 1016, "symmetry": "A′ (⊥ b)", "relative_intensity": 0, "raman_active": true, "kinetic_energy": "O 65%, Si 34%", "motion": "stretches Si–O antisymmetrically"}, {"frequency_cm-1": 1035, "symmetry": "A″ (∥ b)", "relative_intensity": 0, "raman_active": true, "kinetic_energy": "O 58%, Si 41%", "motion": "stretches Si–O antisymmetrically"}, {"frequency_cm-1": 1040, "symmetry": "A′ (⊥ b)", "relative_intensity": 0, "raman_active": true, "kinetic_energy": "O 62%, Si 37%", "motion": "stretches Si–O antisymmetrically"}, {"frequency_cm-1": 1040, "symmetry": "A″ (∥ b)", "relative_intensity": 0, "raman_active": true, "kinetic_energy": "O 62%, Si 37%", "motion": "stretches Si–O antisymmetrically"}, {"frequency_cm-1": 1040, "symmetry": "A″ (∥ b)", "relative_intensity": 0, "raman_active": true, "kinetic_energy": "O 62%, Si 38%", "motion": "stretches Si–O antisymmetrically"}]}, "ground_state": {"method": "r²SCAN+U", "program": "dft", "energy_above_hull_meV_per_atom": 0, "magnetic_order": "ferrimagnetic", "kind_of_order_is_decided_in_this_method": false}, "notes_on_the_results": {"notes": ["The second strongest line, at 876 cm⁻¹, is 92% as strong as the strongest, so a small error could make them change places.", "The Born charges, as means over directions and each element's atoms, are 2.44 for Fe, 3.16 for Al, 3.19 for Si and −1.94 for O. A line's dipole needn't follow from the mean Born charges, since their principal values run from −2.38 to −1.65 for O. A flat surface's strongest phonon polariton, at which the permittivity is −1, lies at 1009 cm⁻¹, and most of its motion is that of lines of higher frequency than the one at 876 cm⁻¹.", "The remaining notes are on the crystal's structure and ground state.", "The crystal's structure is within 0.1 Å of space group Ia-3d.", "The crystal's relaxation began in space group Ia-3d with 80 atoms in the primitive cell, and didn't keep that symmetry.", "The magnetic order is undecided, since the lowest states are too close to rank with confidence. Its opposed Fe moments are equal, as in an antiferromagnet, and it counts as ferrimagnetic only because no symmetry relates their sites."]}, "run_times": {"this_property": ["r²SCAN+U finite-difference Γ-point phonons with their ground state (80 atoms, 16 k-points, spin-polarised): 44 min on one H100 GPU.", "r²SCAN+U single point with Berry-phase polarisation, 143 runs (80 atoms, 3×3×3 k-mesh, spin-polarised): 9.0 to 39 min each on 16 vCPUs, summing to 38 h.", "r²SCAN+U single point with Berry-phase polarisation, 98 runs (80 atoms, 3×3×3 k-mesh, spin-polarised): 82 to 92 s each on one H100 GPU, summing to 2.3 h.", "HSE06 single point (80 atoms, 4 k-points, spin-polarised): 28 min on 16 vCPUs (AMD EPYC).", "HSE06 DFPT permittivity and Born charges with their ground state (80 atoms, 4 k-points, spin-polarised): 2.8 h on 32 vCPUs (Intel Xeon).", "Together these used 707 vCPU-hours and 3.0 h of an H100."]}}